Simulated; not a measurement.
{"formula": "ZnMnGe2O6", "space_group": "C2/c", "property": "relaxed structure and formation energy", "method": {"name": "r²SCAN+U (U = 1.7 eV on Mn)", "program": "dft", "known_error": "On oxides and halides with a U in our tests, it missed measured formation enthalpies by 0.03 eV per atom and volumes by 1% on average. Its competing phases and elements may have used any of our builds. Put on one zero, their energies agreed within 0.13 meV per atom in nine of ten, but about one magnetic run in fifty ended in another state."}, "notes": ["A learned potential took the relaxation's first steps, and DFT finished it. No distortion of lower symmetry was looked for, except any that an order of spins or orbitals brings, so the crystal may be unstable against one.", "The hull is built from a list of measured and predicted phases of these elements, in the same method. Most of those were relaxed by a learned potential and then loosely by DFT, which in a few left the potential's cell as it was.", "The energies of the metals with a U, and of O₂, F₂ and Cl₂, each have a shift that is fitted to measured formation enthalpies.", "A label such as O1 counts that element's sites, in the structure's order.", "The formation energy is relative to hcp Zn, Mn's fitted energy, diamond Ge and O₂'s fitted energy.", "The relaxed crystal is itself among the listed phases, one from the Materials Project.", "Its gap is called direct or indirect in the zone of the magnetic cell, which is twice as large as the crystal's primitive cell and folds its bands.", "In our tests on oxides of divalent Mn or Ni, the gap in r²SCAN with a U was mostly too narrow, by up to 1.8 eV.", "r²SCAN+U can choose the wrong magnetic order, or give one to a crystal that really has none."], "caution": "Some of these results are doubtful; see the notes after them.", "values": {"formation_energy_eV_per_atom": -1.908, "energy_above_hull_meV_per_atom": 21, "band_gap_eV": 1.69, "gap_is_direct": false, "least_direct_gap_eV": 1.7, "density_g_per_cm3": 4.87, "volume_Å3_per_atom": 12.32, "magnetic_order": "antiferromagnetic", "kind_of_order_is_decided_in_this_method": true, "net_moment_μB_per_formula_unit": 0.0, "dimensions_of_bonding": 3, "is_polar": false, "nearest_neighbours_Å": {"Ge–O": 1.73, "Zn–O": 1.91, "Mn–O": 2.14}, "neighbours": {"Zn": "4 O (2 at 1.91 and 2 at 2.05 Å) [ZnO₄, with angles of 91, 92, 97 and 168°]", "Mn": "6 O (2 at 2.14, 2 at 2.18 and 2 at 2.30 Å) [MnO₆ octahedron, angles 80 to 105°]", "Ge": "4 O (1 at 1.73, 1 at 1.75 and 2 at 1.77 Å) [GeO₄ tetrahedron, angles 106 to 116°]", "O1": "1 Ge at 1.73 Å, 1 Zn at 1.91 Å (Ge–O–Zn 123°) and 1 Mn at 2.18 Å", "O2": "1 Ge at 1.75 Å, 1 Zn at 2.05 Å and 2 Mn at 2.14 and 2.30 Å", "O3": "2 Ge at 1.77 Å (129° apart)"}, "shortest_distances_of_other_pairs_Å": {"Zn–Mn": 3.02, "Ge–Ge": 3.19, "Zn–Ge": 3.2, "Mn–Mn": 3.37, "Mn–Ge": 3.43}, "lowest_mixture_of_other_formulas": [{"formula": "MnGeO3", "space_group": "R-3", "share_of_atoms": 0.5, "formation_energy_eV_per_atom": -1.996, "structure_is_from": "the Materials Project"}, {"formula": "Zn2GeO4", "space_group": "P4_122", "share_of_atoms": 0.35, "formation_energy_eV_per_atom": -1.838, "structure_is_from": "Alexandria"}, {"formula": "GeO2", "space_group": "P4_2/mnm", "share_of_atoms": 0.15, "formation_energy_eV_per_atom": -1.917, "structure_is_from": "the Materials Project"}], "energy_above_that_mixture_meV_per_atom": 21}, "structure": {"cell": {"a": 10.026, "b": 9.486, "c": 5.496, "beta": 109.52}, "sites": [["Zn", "4e", 0, 0.2334, 0.25], ["Mn", "4e", 0, 0.8974, 0.25], ["Ge", "8f", 0.1943, 0.4143, 0.7291], ["O", "8f", 0.1166, 0.2552, 0.6026], ["O", "8f", 0.1202, 0.0834, 0.1521], ["O", "8f", 0.136, 0.4526, 0.992]], "relaxed_in": "r²SCAN+U (U = 1.7 eV on Mn)", "before_relaxation": {"source": "a calculated one from the Materials Project", "space_group": "C2/c", "cell": {"a": 10.196, "b": 9.637, "c": 5.556, "beta": 109.62}, "sites": [["Zn", "4e", 0, 0.2346, 0.25], ["Mn", "4e", 0, 0.8975, 0.25], ["Ge", "8f", 0.1956, 0.4142, 0.7301], ["O", "8f", 0.1159, 0.2566, 0.6043], ["O", "8f", 0.1193, 0.0838, 0.1515], ["O", "8f", 0.138, 0.4526, 0.9938]]}}, "notes_on_the_results": {"notes": ["Through its 4 O, Zn shares edges with 3 Mn, and corners with 4 Ge. Through its 6 O, Mn shares edges with 3 Zn and 2 Mn, and corners with 6 Ge. Through its 4 O, Ge shares corners with 2 Zn, 3 Mn and 2 Ge (Ge–O–Ge 129°).", "The Zn₂GeO₄ in the mixture lies 8 meV per atom below a measured form, which is in space group R-3 (COD 9014631).", "Another structure of this formula, one from the Materials Project in space group P2_1/c, lies 1 meV per atom above the crystal, which counts as a tie, and has nearly the same volume.", "Occupations of the d shells' natural orbitals, out of 1 for each spin, with U = 1.7 eV on Mn: Mn, majority 1.00 × 3, 0.99 × 2 and minority 0.09, 0.08, 0.03, 0.02 × 2."]}, "run_times": {"relaxation_and_ground_state": ["r²SCAN+U single point, 8 runs (spin-polarised): from 11 s (20 atoms, 36 k-points) to 78 s (40 atoms, 84 k-points) on 4 vCPUs, summing to 4.0 min.", "r²SCAN+U single point, 8 runs (40 atoms, spin-polarised, light settings): from 11 s (20 k-points) to 16 s (24 k-points) on 16 vCPUs (AMD EPYC), summing to 1.7 min.", "r²SCAN+U relaxation (20 atoms, 36 k-points, spin-polarised, 7 steps): 40 s on 4 vCPUs (Intel Xeon Platinum 8488C).", "r²SCAN+U single point with band energies (40 atoms, 84 k-points, bands at 59 k-points, spin-polarised): 51 s on 16 vCPUs (AMD EPYC).", "r²SCAN+U single point with band energies (40 atoms, 84 k-points, bands at 16 k-points, spin-polarised): 86 s on 4 vCPUs (AMD EPYC 9R45).", "Together these used 65 vCPU-minutes."]}}